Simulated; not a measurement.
{"formula": "NiIrBi6", "space_group": "C2/m", "property": "plasma frequency and Fermi velocity", "method": {"name": "r²SCAN+rVV10", "program": "The DFT code and BoltzTraP2 26.3.1", "known_error": "In our tests on 28 metals, its plasma frequencies missed the measured ones by 13% in the median and were mostly too high, most of all in the magnets Fe and FeSn, at 1.7 and 2.6 times the measured."}, "notes": ["BoltzTraP2 interpolated the bands from 8193 irreducible k-points. The sums over the Fermi surface are at 300 K, without spin–orbit coupling. The plasma frequency is Drude's, unscreened. All electrons are taken to have one mean free path λ, which isn't calculated. Correlations that make electrons heavier are left out."], "structure": {"cell": {"a": 13.588, "b": 9.626, "c": 9.61, "beta": 134.96}, "sites": [["Ni", "4e", 0.25, 0.25, 0], ["Ir", "4f", 0.25, 0.25, 0.5], ["Bi", "4i", 0.1538, 0, 0.3162], ["Bi", "4i", 0.1636, 0, 0.9944], ["Bi", "8j", 0.0041, 0.3336, 0.6632], ["Bi", "8j", 0.166, 0.3409, 0.1618]], "relaxed_in": "r²SCAN+rVV10", "starting_structure": "a calculated one from the Alexandria database"}, "values": {"plasma_frequency_eV": 2.54, "rms_fermi_velocity_1e5_m_per_s": 3.89, "resistivity_times_mean_free_path_1e-16_ohm_m2": 32.3, "lowest_plasma_frequency_eV": 2.39, "highest_plasma_frequency_eV": 2.63, "resistivity_times_mean_free_path_along_best_axis_1e-16_ohm_m2": 30.3, "resistivity_times_mean_free_path_along_worst_axis_1e-16_ohm_m2": 35.1}, "ground_state": {"method": "r²SCAN+rVV10", "program": "dft", "energy_above_hull_meV_per_atom": 24, "magnetic_order": "none"}, "notes_on_the_results": {"notes": ["The plasma frequency is 2.63 eV at 11° from c, 2.59 along b and 2.39 at 11° from the normal to the bc plane, with a root mean square of 2.54. On their own k-mesh, these sums have 0.45 states per eV and atom at the Fermi level.", "The resistivity times λ is 30.3 × 10⁻¹⁶ Ω m² along b, 31.8 at 10° from a and 35.1 at 10° from the normal to the ab plane, with a harmonic mean of 32.3."]}, "run_times": {"this_property": ["r²SCAN+rVV10 single point with band energies, 22 runs (16 atoms, 105 k-points): from 24 s (bands at 55 k-points) to 3.7 min (bands at 320 k-points) on 16 vCPUs, summing to 29 min.", "BoltzTraP2, band interpolation and Boltzmann transport, 5 runs (16 atoms, 6 bands): from 2 s (55 irreducible k-points) to 33 s (2,796 irreducible k-points) on 4 vCPUs, summing to 50 s.", "BoltzTraP2, band interpolation and Boltzmann transport (16 atoms, 6 bands, 8,193 irreducible k-points): 2.8 min on 32 vCPUs (Intel Xeon).", "Together these used 9.1 vCPU-hours."]}}